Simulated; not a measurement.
{"formula": "SrMg2Ga6", "space_group": "Immm", "property": "orbital make-up of the electronic states", "method": {"name": "r²SCAN, with Löwdin's projections of the states", "program": "our DFT code", "known_error": "In our tests on 61 crystals, our DFT code and VASP agreed within 0.05 eV on a centre and 1 point on a share nine times in ten, but another choice of orbitals often changes a share by 10 to 60% of itself, and typically moves a centre by 0.1 eV, or by 0.3 for an early metal's d and 0.7 for a metal's p."}, "notes": ["Our DFT code projects the states on free atoms' orbitals, made orthogonal by Löwdin's method, and our own script averages over energy, so counts and shares are approximate.", "A shell's centre is the mean energy of the middle 80% of its filled states, over all its element's atoms, and its marks are the means around their 10% and 90% points. Its count includes its share of the bonds, so a formally empty shell has one too.", "Energies are from the Fermi level, and states are counted down to −17 eV. A shell may have gaps between its marks, so its centre is a mean and needn't be a level. Weight in a distant band can pull a mark far out, and the centre too.", "Densities of states are of both spins, and are converged to about 5%, except beside narrow peaks and in dips. Those at the Fermi level are averaged over about 0.1 eV, so beside a steep edge they take in its tail.", "The rest of the states lies in shells that aren't named, such as most elements' outer s, or in no orbital, as between the atoms. Most metals' empty p shells aren't projected on, so their neighbours' counts and shares take in part of that weight.", "The empty d shell of Sr is projected on for the shares, and not for the counts.", "The d shell of Sr is wide enough to take in part of the neighbours' states, so its weight at the Fermi level can be too high."], "structure": {"cell": {"a": 4.236, "b": 7.322, "c": 12.128}, "sites": [["Sr", "2a", 0, 0, 0], ["Mg", "4j", 0.5, 0, 0.3798], ["Ga", "4h", 0, 0.1703, 0.5], ["Ga", "8l", 0, 0.3058, 0.3075]], "relaxed_in": "r²SCAN", "starting_structure": "a calculated one from the Alexandria database"}, "values": {"filled_shells": {"Ga 4s": {"electrons_per_atom": 1.2, "centre_eV": -6.63, "lower_mark_eV": -9.4, "upper_mark_eV": -2.6}, "Ga 4p": {"electrons_per_atom": 2.6, "centre_eV": -2.93, "lower_mark_eV": -7.3, "upper_mark_eV": -0.6}}, "states_at_the_fermi_level_per_eV_per_atom": 0.27, "mean_states_per_eV_per_atom_in_ranges_from_the_fermi_level": {"−1.5 to 0 eV": 0.37, "−0.3 to 0 eV": 0.29, "0 to 0.3 eV": 0.25, "0 to 1.5 eV": 0.25}, "shares_at_the_fermi_level_percent": {"Ga 4p": 79, "Sr 4d": 9, "Ga 4s": 6, "the rest": 6}, "states_at_the_fermi_level_per_eV_per_atom_of_its_element": {"Sr 4d": 0.2, "Ga 4s": 0.025, "Ga 4p": 0.31}}, "ground_state": {"method": "r²SCAN", "program": "our DFT code", "energy_above_hull_meV_per_atom": 44, "magnetic_order": "none"}, "notes_on_the_results": {"notes": ["Within 1.5 eV of the Fermi level the density of states, per eV and atom and averaged over about 0.1 eV, is highest (0.44) at −0.85 eV. Within 1.5 eV of the Fermi level it is lowest (0.15) at +0.80 eV."]}, "run_times": {"this_property": ["Our DFT code, r²SCAN single point with density of states, 2 runs (9 atoms, 9×9×9 k-mesh, 17×17×17 k-mesh for the density of states): 47 s each on 16 vCPUs (AMD EPYC).", "Of these, the runs added for the analysis of the shells (methods run: r²SCAN) used 13 vCPU-minutes.", "Of these, the runs added for the analysis of the Fermi level (methods run: r²SCAN) used 13 vCPU-minutes.", "A calculation may also rest on runs that weren't added for it."]}}